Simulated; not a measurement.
{"formula": "SiC", "space_group": "F-43m", "property": "the elastic constants, and the bulk, shear and Young's moduli", "method": {"name": "small strains, starting from the crystal as relaxed in vdW-DF2", "program": "VASP 6.6.1", "run_in": "vdW-DF2", "as_run": ["VASP strained the relaxed crystal, in vdW-DF2."], "in_general": "The cell is strained slightly along each independent direction, its atoms are relaxed, and the elastic constants are read from the stresses, in the ground state's own method and magnetic order. The moduli are Hill's means for a dense polycrystal at 0 K. They say how a perfect crystal gives at first, and nothing of when it yields or breaks. Our DFT code, VASP or ABINIT gives the forces and stresses, and our own scripts fit the constants to them. Outside our DFT code they also relax the atoms, and they correct VASP's stress for its cutoff."}, "notes": ["VASP strained the relaxed crystal, in vdW-DF2."], "structure": {"cell": {"a": 4.424}, "sites": [["Si", "4a", 0, 0, 0], ["C", "4c", 0.25, 0.25, 0.25]], "relaxed_in": "vdW-DF2", "starting_structure": "a measured one from the Crystallography Open Database"}, "values": {"bulk_modulus_in_GPa": 192, "shear_modulus_in_GPa": 189, "Young's_modulus_in_GPa": 427}, "notes_on_the_results": {"notes": ["Elastic constants in GPa (atoms relaxed under strains of about 1%): C₁₁ = 375, C₁₂ = 100, C₄₄ = 234.", "A polycrystal, by Hill's mean: bulk modulus 192 GPa, shear modulus 189 GPa, Young's modulus 427 GPa, Poisson's ratio 0.13."]}, "run_times": {"this_calculation": ["The learned potential PET-OMat, finite-difference Hessian to precondition DFT's relaxation, 2 runs (2 atoms): 9 to 12 s each on 4 vCPUs (AMD EPYC).", "VASP, vdW-DF2 relaxation in a fixed cell for the elastic constants, 2 runs (2 atoms, 9×9×9 k-mesh, 2 steps): 19 to 22 s each on 16 vCPUs.", "Together these used 12 vCPU-minutes."]}}